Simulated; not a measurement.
{"formula": "Ca3HfPt4", "space_group": "P4/mmm", "property": "orbital make-up of the electronic states", "method": {"name": "r²SCAN, with Löwdin's projections of the states", "program": "our DFT code", "known_error": "In our tests on 61 crystals, our DFT code and VASP agreed within 0.05 eV on a centre and 1 point on a share nine times in ten, but another choice of orbitals often changes a share by 10 to 60% of itself, and typically moves a centre by 0.1 eV, or by 0.3 for an early metal's d and 0.7 for a metal's p."}, "notes": ["Our DFT code projects the states on free atoms' orbitals, made orthogonal by Löwdin's method, and our own script averages over energy, so counts and shares are approximate.", "A shell's centre is the mean energy of the middle 80% of its filled states, over all its element's atoms, and its marks are the means around their 10% and 90% points. Its count includes its share of the bonds, so a formally empty shell has one too.", "Energies are from the Fermi level, and states are counted down to −12 eV, or −17 for Hf 5d. A shell may have gaps between its marks, so its centre is a mean and needn't be a level. Weight in a distant band can pull a mark far out, and the centre too.", "Densities of states are of both spins, and are converged to about 5%, except beside narrow peaks and in dips. Those at the Fermi level are averaged over about 0.1 eV, so beside a steep edge they take in its tail.", "The rest of the states lies in shells that aren't named, such as most elements' outer s, or in no orbital, as between the atoms. Most metals' empty p shells aren't projected on, so their neighbours' counts and shares take in part of that weight.", "The empty d shell of Ca is projected on for the shares, and not for the counts.", "The d shell of Ca is wide enough to take in part of the neighbours' states, so its weight at the Fermi level can be too high.", "These states are calculated without spin–orbit coupling, which would split Hf 5d and Pt 5d."], "values": {"filled_shells": {"Hf 5d": {"electrons_per_atom": 3.0, "centre_eV": -3.47, "lower_mark_eV": -5.5, "upper_mark_eV": -0.4}, "Pt 5d": {"electrons_per_atom": 9.3, "centre_eV": -3.04, "lower_mark_eV": -4.5, "upper_mark_eV": -1.8}}, "states_at_the_fermi_level_per_eV_per_atom": 0.42, "mean_states_per_eV_per_atom_in_ranges_from_the_fermi_level": {"−1.5 to 0 eV": 0.41, "−0.3 to 0 eV": 0.47, "0 to 0.3 eV": 0.31, "0 to 1.5 eV": 0.46}, "shares_at_the_fermi_level_percent": {"Hf 5d": 27, "Pt 5d": 24, "Ca 3d": 18, "the rest": 31}, "states_at_the_fermi_level_per_eV_per_atom_of_its_element": {"Ca 3d": 0.2, "Hf 5d": 0.91, "Pt 5d": 0.21}}, "structure": {"cell": {"a": 3.374, "c": 14.306}, "sites": [["Ca", "1a", 0, 0, 0], ["Ca", "2g", 0, 0, 0.2495], ["Hf", "1b", 0, 0, 0.5], ["Pt", "2h", 0.5, 0.5, 0.1261], ["Pt", "2h", 0.5, 0.5, 0.3982]], "relaxed_in": "r²SCAN", "starting_structure": "a calculated one from the Alexandria database"}, "ground_state": {"method": "r²SCAN", "program": "our DFT code", "energy_above_hull_meV_per_atom": 30, "magnetic_order": "none"}, "notes_on_the_results": {"notes": ["Within 1.5 eV of the Fermi level the density of states, per eV and atom and averaged over about 0.1 eV, is highest (0.76) at the upper end of that range. Within 1.5 eV of the Fermi level it is lowest (0.21) at −0.60 eV."]}, "run_times": {"this_property": ["Our DFT code, r²SCAN single point with density of states, 2 runs (8 atoms, 363 k-points, 1,805-point k-mesh for the density of states): 11 to 14 s each on 16 vCPUs (AMD EPYC).", "Of these, the runs added for the analysis of the shells (methods run: r²SCAN) used 3.7 vCPU-minutes.", "Of these, the runs added for the analysis of the Fermi level (methods run: r²SCAN) used 2.9 vCPU-minutes.", "A calculation may also rest on runs that weren't added for it."]}}